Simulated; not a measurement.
{"formula": "CaSiO3", "space_group": "C2/c", "property": "point defect", "of": {"defect": "Li on Ca's site", "site": ["Ca", "4e", 0, 0.6578, 0.25]}, "method": {"name": "r²SCAN supercell at one k-point, searched from several starting structures in PBEsol, corrected for its size, and set against HSE06's band edges", "program": "VASP 6.6.1, with our DFT code for the band edges and the permittivity, and pydefect 0.10.1 for the correction", "known_error": "Twenty-four acceptors' levels were 0.26 eV from measured ones on average, and mostly too deep, and localised holes were up to 0.8 eV too deep; formation energies were 0.5 eV off for Schottky and Frenkel pairs, nearly all in halides, and a like calculation of neutral oxygen vacancies was 0.8 eV off."}, "notes": ["The remaining notes are on the crystal's structure and ground state.", "A real form can lie above another if it is made at high pressure or temperature. DFT can also misrank two forms, as r²SCAN puts rutile above anatase, and hcp Co above bcc.", "The gap in r²SCAN is typically 20 to 30% too narrow, by our tests."], "caution": "Some of these results are doubtful; see the notes after them.", "structure": {"cell": {"a": 6.826, "b": 11.846, "c": 19.59, "beta": 90.65}, "sites": [["Ca", "4a", 0, 0, 0], ["Ca", "4e", 0, 0.0045, 0.25], ["Ca", "4e", 0, 0.3288, 0.25], ["Ca", "4e", 0, 0.6578, 0.25], ["Ca", "8f", 0.0111, 0.3355, 0.5004], ["Si", "8f", 0.0933, 0.1703, 0.6279], ["Si", "8f", 0.2016, 0.2027, 0.1222], ["Si", "8f", 0.2066, 0.4615, 0.1249], ["O", "8f", 0.0517, 0.0574, 0.8739], ["O", "8f", 0.0561, 0.2815, 0.8748], ["O", "8f", 0.1096, 0.3327, 0.1237], ["O", "8f", 0.1452, 0.1491, 0.1936], ["O", "8f", 0.1523, 0.1546, 0.0479], ["O", "8f", 0.1547, 0.4876, 0.6974], ["O", "8f", 0.1581, 0.4849, 0.5524], ["O", "8f", 0.1911, 0.1721, 0.7022], ["O", "8f", 0.2009, 0.1703, 0.5565]], "relaxed_in": "r²SCAN", "starting_structure": "a measured one from the Crystallography Open Database"}, "values": {"host_band_gap_eV": 6.54, "stable_charges": [0, -1], "further_charges_may_be_stable": true, "transition_levels": [{"charges": "0/-1", "above_valence_band_eV": 1.78, "below_conduction_band_eV": 4.76, "kind": "hole localised at the defect"}], "formation_energy_with_fermi_level_at_valence_band_top_eV": {"0": 2.06, "-1": 3.84}, "formation_energy_with_fermi_level_in_mid_gap_eV": 0.57, "growth_for_these_energies": {"favours_the_defect": "most", "chemical_potentials_from_elements_at_0_K_eV": {"Li": -3.1, "Ca": -6.09}, "in_equilibrium_with": ["O₂ gas at 1000 K and 1 bar", "solid Li₂SiO₃ from the Materials Project", "solid Li₂Ca₂Si₅O₁₃ from the Materials Project"]}, "unpaired_electrons": {"0": 1, "-1": 0}, "capture_of_a_carrier": {"charge_before": 0, "captures": "electron", "zero_phonon_line_eV": 4.76, "relaxation_energy_eV": 1.68, "mean_phonon_energy_meV": 73, "huang_rhys_factor": null, "classical_barrier_to_nonradiative_capture_eV": 1.4, "emission_peak_if_radiative_eV": 3.08, "emission_width_at_300_K_eV": 0.87}}, "ground_state": {"method": "r²SCAN", "program": "our DFT code", "energy_above_hull_meV_per_atom": 17, "magnetic_order": "none"}, "notes_on_the_results": {"notes": ["Charges from +1 to −1 were calculated, in a supercell of 180 atoms whose images lie 11.8 Å apart. There, at one mean-value k-point, away from Γ, VASP relaxed twelve defect structures with PBEsol, and then, with r²SCAN, the best at each charge that the defect held. A relaxation stops, often at its first step in the second functional, once it is predicted to gain under 4 meV more in the first or 8 meV in the second, and that gain is counted. One that runs out of steps may have up to 50 meV left. The size correction (after Kumagai and Oba) uses a static permittivity of 7.6 to 10.1 by axis. Of three sites it is on the one that is lowest at a charge of −1, by 0.00 and 0.12 eV in PBEsol. Its other charges were started only there, and on another site its levels may differ. Of the five sites that Ca has, only three were calculated.", "Aligned by the mean electrostatic potential, HSE06's valence-band top lies 0.79 eV below r²SCAN's, and its conduction-band bottom 0.30 eV above r²SCAN's, whose gap is 5.45 eV with the supercell's settings. Unless it is said below, a deep level stays put while those edges move, so its depth changes by that edge's shift.", "At the level (0/−1) the hole is localised on a single O (one with 2 Ca, 1 Li and 1 Si neighbours). Its energy is taken from the orbital that it empties, in the distorted cell with that orbital filled, since r²SCAN would spread it out, and moves with the valence-band top from r²SCAN to HSE06. It isn't known whether the defect can turn positive, since no starting structure put a second hole into the first one's distortion.", "At a charge of −1, it has 4 O at 1.92 to 2.48 Å, where Ca had 8 O at 2.27 to 2.65 Å (of which 4 O are now 3.14 to 3.45 Å away), and lies 0.8 Å off the site. At a charge of 0 the defect has the localised hole. 84% of its orbital is on one O. The O's bond to Si, of 1.58 Å, lengthens by 0.05 Å, its bond to Li, of 2.20 Å, lengthens by 1.17 Å, and its 2 bonds to Ca, of 2.27 to 2.66 Å, lengthen by between 0.08 and 0.72 Å. The O moves 0.65 Å relative to those neighbours.", "At a charge of 0 the defect can capture an electron from the conduction-band bottom, which frees 4.76 eV. The atoms then move, by 4.9 amu^½ Å in mass-weighted distance, and give 1.68 eV to phonons, so the emission peaks at 3.08 eV. Of that relaxation, 0.35 eV is the correction for the cell's size, mostly for the ions' polarisation beyond it. The motion and its forces are only those within the cell. By the forces that set off that motion, the phonons' mean energy is 73 meV, and so the Huang–Rhys factor is 23. That makes the band 0.82 eV wide at half its height in the cold, and 0.87 eV at 300 K. The two states' parabolas cross 1.4 eV up, which is the classical barrier to capture without light. Any error in HSE06's gap passes into these energies. Stiff modes rule the phonons' mean energy, and far softer ones the atoms' motion, so that Huang–Rhys factor can't be trusted. In our tests in GaN, this method's emission peaks were 0.15 to 0.9 eV too low.", "By this method a hole also traps itself in the perfect crystal, by 1.05 eV, so no more than the rest of its depth binds it to the defect.", "O₂ is taken as no richer than at 1000 K and 1 bar, and all else is at 0 K. With the Fermi level less than 2.70 eV below the conduction-band bottom its energy is below zero, so it would form until it had pushed the Fermi level back.", "Only the nearest neighbours are listed, so longer bonds may be left out. HSE06 often makes so wide a gap too narrow, by a few tenths of an eV or, in the widest, by over 2 eV, so levels may lie further from one edge or both than is given, and one just inside the true gap may be missed. The edges' error also passes into the formation energies of charged states, and of those with a shallow or localised carrier.", "The remaining notes are on the crystal's structure and ground state.", "The crystal lies 17 meV per atom above another structure of this formula, a measured one (COD 9005777) in space group P-1."]}, "run_times": {"this_property": ["Our DFT code, r²SCAN single point (60 atoms, 12 k-points): 9 s on 16 vCPUs (AMD EPYC).", "Our DFT code, HSE06 single point (60 atoms, 9 k-points): 1.7 min on 32 vCPUs (AMD EPYC).", "Our DFT code, r²SCAN single point with band energies (60 atoms, 30 k-points, bands at 4 k-points): 29 s on 16 vCPUs (AMD EPYC).", "Our DFT code, r²SCAN DFPT Γ-point phonons, permittivity and Born charges with their ground state (60 atoms, 12 k-points, further k-points of its own for the field's response): 4.5 min on 16 vCPUs (AMD EPYC).", "pydefect, finite-size charge corrections, 27 runs: 3 to 6 s each on 4 vCPUs (AMD EPYC), summing to 1.8 min.", "Its runs, timed or not, include those on the perfect crystal, and any on an element, but not those behind its hull of competing phases."]}}